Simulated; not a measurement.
{"formula": "Mg2VRh5B2", "space_group": "P4/mbm", "property": "surface energy and work function", "of": {"face": "(1 1 0)", "terminations": ["B, with MgRh2 at 0.71 Å beneath it as cut", "2 Rh, with Mg2Rh2B2 at 1.42 Å beneath it as cut"]}, "method": {"name": "r²SCAN on a slab", "program": "dft", "known_error": "In our r²SCAN tests on four faces of Fe and Ni, work functions were 0.25 to 1.0 eV too low, and Fe's mean surface energy matched measurement; other magnets' are untested."}, "notes": ["The slab was started in the crystal's magnetic order, and no other was tried at the face.", "The surface stress is rough: in our test on one face of a metal, it went from 0.8 to 1.9 N/m with the mesh and the thickness.", "The moments are sizes, for each element's outermost atoms, however deep those lie. Each is within a sphere whose radius is about 0.4 of its atom's shortest bond, so a change in that bond at the face changes the value by that alone.", "The cut breaks 26.1 Mg–Rh (2.75 to 2.92 Å), 15.6 Rh–Rh (2.75 to 3.00 Å), 10.4 Mg–B (2.86 Å), 10.4 V–Rh (2.57 Å) and 5.2 Rh–B (2.19 Å) bonds per nm², for the two new faces together.", "The slab's two sides differ, so its energy and stress are their means, and any pair of numbers is in the order of the terminations.", "The slab is bare and stoichiometric. A learned potential (PET-OMat) chose its cut and starting positions, from which r²SCAN relaxed it, with its middle held. A reconstruction may have been missed, and no other thickness was tried.", "The remaining notes are on the crystal's structure and ground state.", "r²SCAN can give a metal moments that are too large, or that the real one lacks, and can choose the wrong order."], "caution": "The crystal's structure or ground state is in some doubt; see the notes after the results.", "structure": {"cell": {"a": 9.364, "c": 2.897}, "sites": [["Mg", "4g", 0.1765, 0.6765, 0], ["V", "2a", 0, 0, 0], ["Rh", "2c", 0, 0.5, 0.5], ["Rh", "8j", 0.071, 0.2149, 0.5], ["B", "4g", 0.3761, 0.8761, 0]], "relaxed_in": "r²SCAN", "starting_structure": "a calculated one from the Materials Cloud three-dimensional crystals database, as copied in the data set Massive Atomic Diversity", "slab": {"atoms": 40, "thickness_A": 13.2, "surface_cell": {"a": 2.9, "b": 13.24, "gamma": 90.0}}}, "values": {"mean_surface_energy_J_per_m2": 2.29, "work_function_eV": [4.3, 4.01], "mean_tensile_surface_stress_averaged_over_directions_N_per_m": 0.7, "outer_atoms_move_out_from_slab_middle_A": [{"B": -0.3}, {"Rh": -0.21}], "moment_within_spheres_of_topmost_atoms_μB": [{"V": 1.57}, {"V": 0.54}], "their_moment_within_spheres_in_the_crystal_μB": [{"V": 0.66}, {"V": 0.66}]}, "ground_state": {"method": "r²SCAN", "program": "dft", "energy_above_hull_meV_per_atom": 4, "magnetic_order": "antiferromagnetic", "kind_of_order_is_decided_in_this_method": false}, "notes_on_the_results": {"notes": ["Another cut of this face gives 2.23 J/m², as the mean of its two sides.", "Another cut of this face gives 2.25 J/m².", "The remaining notes are on the crystal's structure and ground state.", "The magnetic order is undecided, since the lowest states are too close to rank with confidence."]}, "run_times": {"this_property": ["The learned potential PET-OMat, first guess at the structure, which DFT may not use (40 atoms): 10 s on 4 vCPUs (Intel Xeon).", "The learned potential PET-OMat, screening and relaxations of candidate slabs, 3 runs (at most 96 atoms): from 69 s to 2.4 min (both of those: 1 face) on 16 vCPUs, summing to 5.5 min.", "r²SCAN relaxation in a fixed cell (80 atoms, 26 k-points, spin-polarised, cell with vacuum, 5 steps): 7.7 min on 16 vCPUs (AMD EPYC).", "r²SCAN relaxation in a fixed cell (80 atoms, 21 k-points, spin-polarised, cell with vacuum, 7 steps): 15 s on one H100 GPU.", "r²SCAN single point, 3 runs (spin-polarised): from 7.0 min (40 atoms, 418 k-points) to 9.6 min (80 atoms, 57 k-points, cell with vacuum) on 16 vCPUs, summing to 24 min.", "r²SCAN single point, 2 runs (spin-polarised): 7 s (40 atoms, 399 k-points) and 11 s (80 atoms, 250 k-points) on one H100 GPU.", "r²SCAN relaxation in a fixed cell, 4 runs (spin-polarised, cell with vacuum): from 67 s (40 atoms, 39 k-points, 5 steps) to 34 min (80 atoms, 26 k-points, 8 steps) on 16 vCPUs (AMD EPYC), summing to 51 min.", "r²SCAN single point, 5 runs (spin-polarised): from 2.1 min (40 atoms, 475 k-points) to 15 min (80 atoms, 38 k-points, cell with vacuum) on 16 vCPUs, summing to 32 min.", "Together these used 32 vCPU-hours and 33 s of an H100.", "These runs were for 6 cuts of its faces together."]}}